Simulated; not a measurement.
{"formula": "La8As3Te4Se", "space_group": "R-3m", "property": "orbital make-up of the electronic states", "method": {"name": "r²SCAN+rVV10, with Löwdin's projections of the states", "program": "our DFT code", "known_error": "In our tests on 61 crystals, our DFT code and VASP agreed within 0.05 eV on a centre and 1 point on a share nine times in ten, but another choice of orbitals often changes a share by 10 to 60% of itself, and typically moves a centre by 0.1 eV, or by 0.3 for an early metal's d and 0.7 for a metal's p."}, "notes": ["Our DFT code projects the states on free atoms' orbitals, made orthogonal by Löwdin's method, and our own script averages over energy, so counts and shares are approximate.", "A shell's centre is the mean energy of the middle 80% of its filled states, over all its element's atoms, and its marks are the means around their 10% and 90% points. Its count includes its share of the bonds, so a formally empty shell has one too.", "Energies are from the Fermi level, and states are counted down to −12 eV, or −17 for La 5d, As 4s, As 4p, Te 5s, Te 5p and Se 4p. A shell may have gaps between its marks, so its centre is a mean and needn't be a level. Weight in a distant band can pull a mark far out, and the centre too.", "Densities of states are of both spins, and are converged to about 5%, except beside narrow peaks and in dips. Those at the Fermi level are averaged over about 0.1 eV, so beside a steep edge they take in its tail.", "The rest of the states lies in shells that aren't named, such as most elements' outer s, or in no orbital, as between the atoms. Most metals' empty p shells aren't projected on, so their neighbours' counts and shares take in part of that weight.", "The d shell of La is wide enough to take in part of the neighbours' states, so its weight in the filled states and at the Fermi level can be too high.", "The f shell of La is empty in the free atom, so its count is mixed in from other states, and its weight in the filled states and at the Fermi level depends much on the projection.", "These states are calculated without spin–orbit coupling, which would split Se 4p and Te 5p."], "structure": {"cell": {"a": 8.832, "c": 22.291}, "sites": [["La", "6c", 0, 0, 0.2408], ["La", "18h", 0.1646, 0.8354, 0.0923], ["As", "9d", 0.5, 0, 0.5], ["Te", "3a", 0, 0, 0], ["Te", "9e", 0.5, 0, 0], ["Se", "3b", 0, 0, 0.5]], "relaxed_in": "r²SCAN+rVV10", "starting_structure": "a calculated one from the Alexandria database"}, "values": {"filled_shells": {"La 5d": {"electrons_per_atom": 2.1, "centre_eV": null, "lower_mark_eV": null, "upper_mark_eV": -0.3}, "La 4f": {"electrons_per_atom": 0.2, "centre_eV": -2.25, "lower_mark_eV": -4.8, "upper_mark_eV": -0.2}, "As 4s": {"electrons_per_atom": 1.5, "centre_eV": -10.63, "lower_mark_eV": -10.7, "upper_mark_eV": -10.6}, "As 4p": {"electrons_per_atom": 3.7, "centre_eV": -2.69, "lower_mark_eV": -3.6, "upper_mark_eV": -2.3}, "Te 5s": {"electrons_per_atom": 1.6, "centre_eV": -11.97, "lower_mark_eV": -12.1, "upper_mark_eV": -11.7}, "Te 5p": {"electrons_per_atom": 4.4, "centre_eV": -3.67, "lower_mark_eV": -4.6, "upper_mark_eV": -2.6}, "Se 4p": {"electrons_per_atom": 4.5, "centre_eV": -4.37, "lower_mark_eV": -4.9, "upper_mark_eV": -3.5}}, "states_at_the_fermi_level_per_eV_per_atom": 0.41, "mean_states_per_eV_per_atom_in_ranges_from_the_fermi_level": {"−1.5 to 0 eV": 0.21, "−0.3 to 0 eV": 0.44, "0 to 0.3 eV": 0.47, "0 to 1.5 eV": 1.05}, "shares_at_the_fermi_level_percent": {"La 5d": 76, "La 4f": 13, "Te 5p": 4, "As 4p": 3, "Se 4p": 1, "the rest": 4}, "states_at_the_fermi_level_per_eV_per_atom_of_its_element": {"La 5d": 0.62, "La 4f": 0.1, "As 4s": 0.002, "As 4p": 0.055, "Te 5s": 0.002, "Te 5p": 0.066, "Se 4p": 0.037}}, "ground_state": {"method": "r²SCAN+rVV10", "program": "our DFT code", "energy_above_hull_meV_per_atom": 0, "magnetic_order": "none"}, "notes_on_the_results": {"notes": ["Part of La 5d lies far down, among the s bands, which pull its lower mark down to −8.4 eV, and can pull its centre too, which comes out at −2.98 eV, so neither is given as a value.", "Within 1.5 eV of the Fermi level the density of states, per eV and atom and averaged over about 0.1 eV, is highest (4.51) at the upper end of that range. Unaveraged, it is under 0.002, as in a gap or a very light band, from about −1.82 to −1.27 eV."]}, "run_times": {"this_property": ["Our DFT code, r²SCAN+rVV10 single point with density of states (16 atoms, 5×5×5 k-mesh, 9×9×9 k-mesh for the density of states): 66 s on 16 vCPUs (AMD EPYC)."]}}